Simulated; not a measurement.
{"material": "amorphous Al₀.₉Be₀.₁O₀.₈₈N₀.₃₈ on GaN", "family": "amorphous insulators on GaN and silicon carbide", "design": {"channel": "GaN", "host": "Al", "guest": "Be", "share": 0.1, "nitrogen": 0.3}, "what": "band alignment of amorphous Al₀.₉Be₀.₁O₀.₈₈N₀.₃₈ on GaN(0001)", "method": "The line-up is the mean of 10 stacks in r²SCAN, and the insulator's edges are the median of 6 vibrating cells in dielectric-dependent PBE0. All were quenched with the learned potential PET-MAD. The channel's edges are HSE06's, with spin–orbit coupling. The code is our DFT code, but for the channel's lattice and spin–orbit shift and the permittivity, which are VASP's. The interfaces are abrupt, with no interlayer. A stack has a gap if r²SCAN gives it over 0.3 eV at its one k-point. The others are averaged in, and the barriers are unsound if they are the majority. The optical permittivity is from r²SCAN in VASP.", "check_against_measurements": {"summary": "Barriers for holes were compared with 18 photoemission values from three groups, mostly of simple oxides on GaN. A change of insulator within one group's values was 0.63 eV off, against 1.03 eV for predicting no change, but among the metal oxides alone it was hardly better than predicting no change. Barriers for electrons failed the same check (1.6 eV off, no better than no change), and oxynitrides, the interface's own dipole and the other properties are unchecked.", "properties": {"barrier for holes": {"bar": "missed, with an error in a change of 0.63 eV, where 0.5 was allowed and predicting no change gives 1.03", "least_change_taken_as_resolved": "0.65 eV"}}, "failed": {"barrier for electrons": "an error in a change of 1.63 eV, against a bar of 0.50 and 1.60 for predicting no change"}}, "known_limit": "Against 12 measured cases on GaN and SiC, ten of this method's conduction edges were within about 0.8 eV, as often high as low. MgO's was about 3 eV too low, and that of an oxide of Al and Ti 1.5 eV too high. So a change in the barrier for electrons between insulators was no better than predicting none.", "caveats": ["By our own rule, a cell is partly crystallised if its cations' strongest Bragg peak is over half a perfect crystal's. Glassy ones have 0.15 to 0.4 of it, and some lie between.", "The hybrid's gaps of these glasses can miss those of real films by about 2 eV either way. Silica's is 9.9 eV against a measured 8.9 (Afanas'ev and Stesmans, 2000), and MgO's barriers on GaN are 2.3 eV for holes and 0.1 for electrons, against a measured 1.2 and 2.8 (Supardan and colleagues, 2019)."], "against_photoemission": "This very pair wasn't compared. In the check's Al₂O₃ on GaN, the insulator's conduction edge over the channel's valence edge is 0.13 eV above the median of 3 series of measurements (whose values span 0.8 eV), and the barrier for holes is within 0.1 eV of the median of 2 series of measurements (whose values span 0.8 eV). Nitrogen moves the valence edge, and this design may miss by another amount.", "percent_of_stacks_with_a_gap": 60.0, "channel_gap_ev": 3.154, "values": {"electron_barrier_ev": 2.092, "hole_barrier_ev": 0.438, "insulator_gap_ev": 5.684}, "standard_errors_of_sampling": {"electron_barrier_ev": 0.18, "hole_barrier_ev": 0.203, "insulator_gap_ev": 0.116}, "partly_crystallised_but_counted_with_the_rest": {"stacks": "0 of 10", "cells_of_the_glass": "0 of 6"}, "definitions": "The barrier for holes is the channel's valence edge less the insulator's, and that for electrons is the insulator's conduction edge less the channel's. By our own rule, the glass's valence edge passes over one filled level for every 20 anions, which in oxides usually puts it 0.2 to 0.7 eV under the highest, and with nitrogen can put it further. Its conduction edge passes over up to as many empty levels that are spread over fewer than ten atoms.", "run_times": ["r²SCAN and HSE06 on the channel's crystal in our DFT code (4 atoms): 11 s on 16 vCPUs (Intel Xeon).", "melt, quench and vibrations of the glass with PET-MAD, 6 runs (131 atoms): 2,714 to 2,828 s each on 4 vCPUs (AMD EPYC).", "r²SCAN relaxation of the glass in our DFT code, 6 runs (131 atoms): 137 to 775 s each on 16 vCPUs (Intel Xeon).", "levels of the glass in our DFT code, once with HSE06 and twice with dielectric-dependent PBE0, 6 runs (131 atoms): 195 to 457 s each on 16 vCPUs (Intel Xeon).", "melt and quench of the insulator on the channel with PET-MAD, 10 runs (316 atoms): 913 to 2,798 s each on 16 vCPUs (AMD EPYC, Intel Xeon).", "r²SCAN relaxation of the stack in our DFT code, 10 runs (406 atoms): 286 to 985 s each on 16 vCPUs (Intel Xeon)."]}